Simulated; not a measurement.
{"fragment": "Ta(CH3)3Cl2", "formula": "TaC3H9Cl2", "covered_by": "CH3*, 10 in the cell, or 7.2 a nm²", "face": "Al₃Ta(110)", "about": "Part of a network of reactions for the thermal atomic layer deposition of Al3Ta on itself. The slab was cut from the crystal at rev-vdW-DF2's lattice (a = 3.846, c = 8.550 Å), and is 8.1 Å thick, with its lowest 57% of atoms held and Al outermost. In rev-vdW-DF2 it had the lowest surface energy of 23 endings of 9 low-index faces that aren't polar, each in its smallest cell, at chemical potentials midway between those of the film's equilibria with its two neighbouring solids. In rev-vdW-DF2's tests of this slab with Cl, CO and an adatom, a finer k-mesh than the energies' moved an energy of adsorption by up to 0.01 eV (0.7%), a wider cell (where the site was the same) by 0.01 eV (0.6%), and more held layers by 0.04 eV (2.3%), where the percentages are of those energies' mean size.", "method": "Plane-wave PAW DFT in our DFT code. rev-vdW-DF2 made the structures and vibrations, from starts that learned potentials proposed, and r²SCAN+rVV10, optB88-vdW and RPBE are single points on those structures. optB88-vdW is close kin to rev-vdW-DF2, so their agreement shows little. RPBE has no dispersion, so it binds large fragments too weakly, to the slab and to each other. A star marks what is adsorbed. Energies are electronic, with no zero-point energy unless they say so. PET-MAD ran with D3 dispersion. The slab is Al66Ta18, with its lowest 48 atoms held, in a cell of 1.40 nm² by 30 Å, with a dipole correction. Its k-mesh is 2×2 shifted for structures and 3×3 for energies, which are extrapolated from a Gaussian smearing of 0.2 eV. Each energy had a search for lower electronic states. rev-vdW-DF2's also tested for a magnet, and the other methods have spin only where it found one. In a bond or a structure the slab's atoms are marked (s) and the layer's (l), and z is from the slab's highest atom under the layer alone. Atoms count as bonded within 1.22 times the sum of their covalent radii plus 0.1 Å, and hollows of different stacking aren't told apart. Wavenumbers are with the slab held still, so by the reduced mass the stretch of a bond to one of its atoms is too low, by up to about half where that atom is much the lighter. The layer is held still too, so the stretch of a heavy atom's bond to one of its light atoms can be several times too low. The layer's copies are spectators, and whatever the equation names is added to them. Every structure has that same count, which stay whole on the slab but are arranged anew, and its energy is taken against the layer alone, as its own search arranged it, which needn't be the lowest way. What is added can squeeze the spectators into the rest of a small cell, which can cost more than on a wide face at this coverage. Only a metal atom that is added, bare or in a complex, may bond to spectators, and not if one of its ligands is their like. Any other bond to one counts as another species, and so as another step. Whether such a layer would form, or last at a process's temperature, isn't tested here.", "the_layer_alone_in_rev-vdW-DF2": {"copies_by_their_bonds": {"C to 1 Al": 9, "C to 1 Al and 1 Ta; H to 1 Ta": 1}}, "known_errors": ["Against 9 binding energies of H, O and small molecules on Ru, Rh and Ir, derived from measurements, the mean absolute error was 0.33 eV (29% of the mean size) in rev-vdW-DF2, 0.49 (43%) in r²SCAN+rVV10, 0.33 (29%) in optB88-vdW and 0.29 (25%) in RPBE. In rev-vdW-DF2, all of them were too strong. RPBE's error is mostly that of NH₃ and two alkanes, which it binds too weakly or not at all. In rev-vdW-DF2, 7 differences between them of over 0.2 eV (0.61 on average) were 25% off, and 100% had the right sign. So rev-vdW-DF2 missed our pass mark (0.2 eV and 25%, with differences under 50% off and 85% right in sign). Trends between faces are barely tested. No measured case had a halogen, a precursor or a large ligand, or was on Mo or a compound.", "In all 26 whole reactions that were checked against tabulated enthalpies (of metal halides, carbonyls and RuO₄), all four methods put the way from the gaseous precursor to the film too far uphill, by a mean 1.6 to 1.9 eV a molecule (47% to 57% of the mean size). Their spread doesn't show this error, and how it's shared among the steps is unknown.", "That check is of clean faces. Among spectators only two values were checked, water's binding among O on Ru and CO's barrier to burning among O on Rh (with 0.44 of a layer, against the measured 0.5), and the mean absolute error was 0.18 eV (20% of the mean size) in rev-vdW-DF2, 0.33 (37%) in r²SCAN+rVV10, 0.18 (21%) in optB88-vdW and 0.27 (30%) in RPBE. These are too few for a pass.", "A lower arrangement may exist. A fragment that is no step's reactant has seldom had such a start.", "Of 161 random states and tops on covered faces, a search twice as long from another seed found one lower by over 0.1 eV for 29 (18%), by 1.12 eV at most, and only a higher one for 25. It found one for 1 of the 2 that had none.", "In 14 random cases with no spin in the narrower cells, VASP's r²SCAN+rVV10 gave the saddles' heights over their two ends within 0.008 eV of this program's on average (1.0% of their mean size), and 0.04 eV at worst."], "search": "The learned potential PET-MAD relaxed 56 starts, and then 32 changes to the lowest. The starts brought the free molecule down onto the layer or into a hole in it, or took its poses from the clean face, so a lower form may lie behind a barrier. Some were set aside, as one of the slab's atoms left its site (1 start). Another learned potential relaxed the lowest again. DFT relaxed 5 of the proposed structures.", "reaction": "Ta(CH3)3Cl2(g) → Ta(CH3)3Cl2*", "its_energy_eV": {"covered": {"rev-vdW-DF2": -0.36, "r²SCAN+rVV10": -0.46, "optB88-vdW": -0.5, "RPBE": 0.29, "range": "0.79 eV, 196% of their mean size (0.14 eV without RPBE)", "signs": "differ, but only by RPBE's"}, "clean": {"rev-vdW-DF2": -0.57, "r²SCAN+rVV10": -0.56, "optB88-vdW": -0.66, "RPBE": 0.19}}, "rise_from_the_clean_face_eV": {"rev-vdW-DF2": 0.21, "r²SCAN+rVV10": 0.11, "optB88-vdW": 0.17, "RPBE": 0.1, "range": "0.11 eV, 75% of their mean size (0.10 eV without RPBE)", "signs": "agree"}, "in_rev-vdW-DF2": {"bonded": "it lies clear of the slab", "bonded_on_the_clean_face": "Cl to 1 Al", "bonds_to_the_slab_Å": "none, and the nearest contact is 4.00 Å", "own_bonds_Å": {"Ta1–C2": 2.15, "Ta1–C6": 2.15, "Ta1–C10": 2.14, "Ta1–Cl14": 2.33, "Ta1–Cl15": 2.32}, "bader_charge_e": -0.01, "bader_charges_e": {"Ta1": 2.27, "C2": -0.44, "C6": -0.45, "C10": -0.44, "Cl14": -0.56, "Cl15": -0.55}, "work_function_eV": {"the_layer_alone": 4.8, "with_it": 4.55}, "wavenumbers_cm-1": "8 16 20 27 38 60 67 84 97 127 146 172 179 193 221 234 332 345 483 506 508 524 630 637 644 654 658 1158 1161 1171 1365 1370 1373 1376 1378 1381 2916 2916 2925 2983 2988 2994 3031 3034 3035", "to_the_nearest_spectators_Å": ["H4–H(l) 2.35", "H5–H(l) 2.47", "H4–H(l) 2.70"], "structure_Å": "Ta1 0.00 0.00 5.68; C2 1.25 0.84 4.14; H3 0.88 0.55 3.14; H4 2.30 0.53 4.23; H5 1.20 1.94 4.22; C6 -1.05 -1.85 5.42; H7 -2.05 -1.72 4.97; H8 -1.17 -2.31 6.42; H9 -0.46 -2.54 4.80; C10 -0.27 1.08 7.51; H11 0.40 0.75 8.31; H12 -0.10 2.16 7.32; H13 -1.32 0.97 7.85; Cl14 -1.77 1.21 4.75; Cl15 1.80 -1.19 6.54; H(l) 3.57 -0.42 2.51; H(l) 0.57 2.76 1.98; H(l) 3.57 2.21 2.54"}, "notes": ["Ta(CH3)3Cl2* is bound differently on the clean face (Cl to 1 Al), so the two faces' values are of unlike states."], "run_times": ["a search for a fragment's layers with the learned potential PET-MAD (172 atoms): 5,309 s on 16 vCPUs (AMD EPYC).", "anneals by molecular dynamics, and relaxations with a learned potential, and not DFT (124 atoms): 147 s on one shared H100.", "relaxations with a learned potential, and not DFT, 2 runs (124 to 139 atoms): 1 to 4 s each on one shared H100.", "rev-vdW-DF2 relaxation of a slab in our DFT code, 10 runs (124 to 139 atoms): 124 to 671 s each on 16 vCPUs (AMD EPYC, Intel Xeon).", "rev-vdW-DF2 single point on a slab in our DFT code, with a search for lower electronic states, 4 runs (124 to 139 atoms): 40 to 450 s each on 16 vCPUs (AMD EPYC, Intel Xeon).", "a search for a fragment's poses with the learned potential PET-MAD (99 atoms): 643 s on 16 vCPUs (AMD EPYC).", "a search for a fragment's poses among spectators with the learned potential PET-MAD (139 atoms): 609 s on 16 vCPUs (Intel Xeon).", "r²SCAN+rVV10 single point on a slab in our DFT code, with a search for lower electronic states, 2 runs (124 to 139 atoms): 282 to 285 s each on 16 vCPUs (AMD EPYC, Intel Xeon).", "optB88-vdW single point on a slab in our DFT code, with a search for lower electronic states, 2 runs (124 to 139 atoms): 118 to 262 s each on 16 vCPUs (AMD EPYC, Intel Xeon).", "RPBE single point on a slab in our DFT code, with a search for lower electronic states, 2 runs (124 to 139 atoms): 87 to 145 s each on 16 vCPUs (AMD EPYC, Intel Xeon).", "rev-vdW-DF2 force constants of an adsorbate by finite differences in our DFT code, 3 runs (139 atoms): 554 to 2,034 s each on 16 vCPUs (AMD EPYC, Intel Xeon)."]}